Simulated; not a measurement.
{"formula": "CaMgGa4", "space_group": "Immm", "property": "electric field gradients and quadrupole couplings", "method": {"name": "r²SCAN", "program": "dft", "known_error": "In our tests on 74 crystals, 83 quadrupole couplings of various elements lay typically 10% from the measured ones, and within 25% four times in five, though small ones can be far off."}, "notes": ["The gradients are for atoms at rest. Vzz is the tensor's principal value of largest size. A coupling is the size of eQVzz/h, for the isotope's tabulated quadrupole moment Q (Stone, IAEA, INDC(NDS)-0833, 2021)."], "caution": "Some of these results are doubtful; see the notes after them.", "structure": {"cell": {"a": 4.28, "b": 7.019, "c": 7.933}, "sites": [["Ca", "2a", 0, 0, 0], ["Mg", "2d", 0.5, 0, 0.5], ["Ga", "8l", 0, 0.198, 0.3353]], "relaxed_in": "r²SCAN", "starting_structure": "a calculated one from the Alexandria database"}, "values": {"sites": {"Ca": {"Vzz_1e21_V_per_m2": -1.49, "asymmetry": 1.0, "isotope": "43Ca", "quadrupole_coupling_size_MHz": 1.47, "highest_NQR_line_MHz": 0.281}, "Mg": {"Vzz_1e21_V_per_m2": -1.05, "asymmetry": 0.91, "isotope": "25Mg", "quadrupole_coupling_size_MHz": 5.06, "highest_NQR_line_MHz": 1.36}, "Ga": {"Vzz_1e21_V_per_m2": 3.18, "asymmetry": 0.15, "Vzz_axis": "at 72° to its shortest bond (to Ga)", "isotope": "69Ga", "quadrupole_coupling_size_MHz": 13.2, "highest_NQR_line_MHz": 6.6}}}, "ground_state": {"method": "r²SCAN", "program": "dft", "energy_above_hull_meV_per_atom": 35, "magnetic_order": "none"}, "notes_on_the_results": {"notes": ["Among the atoms of Ga, Vzz lies along 2 different directions.", "By Löwdin's projections, Ga's p orbital along the axis of Vzz holds 0.75 electrons, and the two across it 0.83 each on average. These counts move charge from anions to cations, so they compare only between sites with like neighbours, and to about 0.03 electron. In our tests an imbalance of under 0.2 electron followed the gradient poorly.", "At Ca and Mg, a coarser mesh of k-points may change the gradient by up to a quarter, or by 0.04 × 10²¹ V/m² where it is small.", "Where the asymmetry is near 1, Vzz's sign and axis say little.", "The remaining notes are on the crystal's structure and ground state.", "The crystal lies 35 meV per atom above another structure of this formula, one from OQMD in space group P-6m2."]}, "run_times": {"this_property": ["r²SCAN single point with electric field gradients (6 atoms, 3,600 k-points): 13 s on 16 vCPUs (AMD EPYC).", "r²SCAN single point with electric field gradients (6 atoms, 1,600 k-points): 27 s on 4 vCPUs (AMD EPYC).", "r²SCAN single point (6 atoms, 768 k-points): 22 s on 4 vCPUs (AMD EPYC).", "Together these used 6.7 vCPU-minutes."]}}